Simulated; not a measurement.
{"step": "CH3CHOH* → CH3CHO* + H*", "face": "W(110)", "about": "Part of a network of reactions for the thermal atomic layer deposition of W on itself. The slab was cut from the crystal at rev-vdW-DF2's lattice (a = 3.172 Å), and is 6.7 Å thick, with its lowest 50% of atoms held. In rev-vdW-DF2's tests of this slab with Cl, CO and an adatom, a finer k-mesh than the energies' moved an energy of adsorption by up to 0.04 eV (2.1%), a wider cell (where the site was the same) by 0.010 eV (0.5%), and more held layers by 0.02 eV (0.8%), where the percentages are of those energies' mean size.", "method": "Plane-wave PAW DFT in our DFT code. rev-vdW-DF2 made the structures and vibrations, from starts that learned potentials proposed, and r²SCAN+rVV10, optB88-vdW and RPBE are single points on those structures. optB88-vdW is close kin to rev-vdW-DF2, so their agreement shows little, and RPBE has no dispersion, so it binds large fragments too weakly. A star marks what is adsorbed. Each fragment is alone in its cell on a clean face, where a film that grows is crowded and rough. Energies are electronic, with no zero-point energy unless they say so. The slab is W64, with its lowest 32 atoms held, in a cell of 1.14 nm² by 25 Å, with a dipole correction. Its k-mesh is 3×3 for structures and 3×3 for energies, which are extrapolated from a Gaussian smearing of 0.2 eV. Each energy had a search for lower electronic states. rev-vdW-DF2's also tested for a magnet, and the other methods have spin only where it found one. Wavenumbers are with the slab held still, so by the reduced mass the stretch of a bond to one of its atoms is too low, by up to about half where that atom is much the lighter. Reactants and products are each at their lowest found, and apart, from runs that aren't among those timed here. Atoms count as bonded within 1.22 times the sum of their covalent radii plus 0.1 Å, and hollows of different stacking aren't told apart.", "search": "The learned potential PET-MAD began 18 scans and 40 guesses with the bonds half made, and refined the lowest, which it also tried at 24 other places. Another learned potential climbed from 32 copies of the lowest tops. DFT tried 4 of the lowest paths, and a lower one may exist. Moves between sites and conformers are taken to be faster than the step. One calculator jumped between all these structures, which is the likely cause of any warning on its trajectory's energy.", "known_errors": ["Against 15 barriers of small molecules on Ru, Rh, Ir and NiAl, derived from measurements (three are those of functionals that match molecular beams, one of them RPBE), the mean absolute error was 0.41 eV (46% of the mean size) in rev-vdW-DF2, 0.50 (55%) in r²SCAN+rVV10, 0.35 (39%) in optB88-vdW and 0.16 (18%) in RPBE. On average rev-vdW-DF2 put the 7 from the gas 0.56 eV (77%) too low, the 5 splittings on the surface 0.29 eV (31%) too low and the 3 recombinations 0.28 eV (22%) too high. In rev-vdW-DF2, 29 differences between them of over 0.2 eV (0.87 on average) were 58% off, and 86% had the right sign. So rev-vdW-DF2 missed our pass mark (0.2 eV and 25%, with differences under 50% off and 85% right in sign). RPBE met it. Trends between faces are barely tested. No measured case had a halogen, a precursor or a large ligand, or was on Mo or a silicide.", "A random 162 steps were searched again on PET-MAD alone, about three times as hard and from another seed. In rev-vdW-DF2 its top was over 0.1 eV lower (about 14% of a typical barrier) in 24, and that much higher in 11. Only 10 of the lower ones were converged saddles that lead to the products, and those were at most 0.5 eV lower.", "As a test of the program alone, VASP made r²SCAN+rVV10 single points on the same structures for 1099 steps of smaller fragments without spin. Its barriers differed from our DFT code's by a mean 0.004 eV (0.6% of their mean size), and by at most 0.03."], "outcome": "The top is a saddle that was converged on DFT's forces, with a negative curvature along its mode. DFT relaxations from its two sides gave the structures before and after it. Those could stop at 0.05 eV/Å, so either may be a shelf and no true minimum.", "top_above_the_reactants_eV": {"rev-vdW-DF2": 0.52, "r²SCAN+rVV10": 0.52, "optB88-vdW": 0.62, "RPBE": 0.63, "range": "0.11 eV, 19% of their mean size (0.10 eV without RPBE)"}, "reaction_energy_eV": {"rev-vdW-DF2": -1.3, "r²SCAN+rVV10": -1.49, "optB88-vdW": -1.25, "RPBE": -1.21, "range": "0.28 eV, 21% of their mean size (0.24 eV without RPBE)", "signs": "agree"}, "rates": {"about": "By transition-state theory, at kT/h over the highest in free energy of the top and the two sides, with no tunnelling, diffusion or count of equivalent paths. Where two fragments meet, a constant is per site, and is to be multiplied by both coverages. The adsorbate's atoms vibrate harmonically on a rigid slab, with imaginary modes and those under 50 cm⁻¹ raised to that, which understates the entropy of what is loosely bound.", "°C": [200, 300, 400], "forward": {"rev-vdW-DF2_zero_point_change_to_the_top_eV": -0.2, "rev-vdW-DF2_prefactor_over_the_top_at_300_°C_per_s": "3.7e+12", "log10_rate_constant_per_s": {"rev-vdW-DF2": [9.1, 9.7, 10.2], "r²SCAN+rVV10": [9.1, 9.7, 10.2], "optB88-vdW": [8.0, 8.9, 9.5], "RPBE": [7.9, 8.8, 9.4], "range": [1.2, 0.9, 0.8], "range_without_RPBE": [1.1, 0.8, 0.7]}}, "backward": {"rev-vdW-DF2_zero_point_change_to_the_top_eV": -0.06, "rev-vdW-DF2_prefactor_over_the_top_at_300_°C_per_s": "6.9e+12", "log10_rate_constant_per_s": {"rev-vdW-DF2": [-6.0, -2.7, -0.4], "r²SCAN+rVV10": [-8.1, -4.4, -1.8], "optB88-vdW": [-6.6, -3.2, -0.8], "RPBE": [-6.3, -2.9, -0.5], "range": [2.1, 1.7, 1.4], "range_without_RPBE": [2.1, 1.7, 1.4]}}}, "in_rev-vdW-DF2": {"apart": {"CH3CHOH*": "C to 2 W; H to 1 W; O to 1 W", "CH3CHO*": "C to 3 W; H to 1 W; O to 2 W", "H*": "H to 3 W"}, "along_the_path": {"before": {"eV_against_the_top_on_the_structures_mesh": -0.4, "parting_O7–H8_Å": 0.98, "bonded": "C to 1 W; H to 1 W; C to 2 W; O to 1 W"}, "top": {"eV_against_the_top_on_the_structures_mesh": 0.0, "parting_O7–H8_Å": 1.27, "bonded": "C to 1 W; H to 1 W (×2); C to 2 W; O to 1 W"}, "after": {"eV_against_the_top_on_the_structures_mesh": -1.28, "parting_O7–H8_Å": 2.47, "bonded": "C to 1 W; H to 1 W (×2); C to 3 W; O to 1 W; H to 3 W"}}, "at_the_top": {"bonds_to_the_slab_Å": {"C1–W(s)": [2.6], "H2–W(s)": [2.1], "C5–W(s)": [2.33, 2.43], "O7–W(s)": [2.18], "H8–W(s)": [2.0]}, "own_bonds_Å": {"C1–H2": 1.15, "C1–H3": 1.1, "C1–H4": 1.1, "C1–C5": 1.52, "C5–H6": 1.14, "C5–O7": 1.43}, "bader_charge_e": -0.75, "bader_charges_e": {"C1": -0.05, "H2": -0.04, "H3": 0.06, "H4": 0.05, "C5": 0.06, "H6": 0.03, "O7": -0.99, "H8": 0.12}, "work_function_eV": {"clean": 5.02, "with_it": 4.57}, "d_band_centre_of_the_bonded_atoms_when_clean_eV": 0.0, "largest_move_of_a_slab_atom_Å": 0.11, "wavenumbers_cm-1": "1369i 120 141 219 244 293 334 384 510 791 826 922 1012 1028 1126 1146 1293 1302 1370 1503 2374 2597 2955 3036", "structure_Å": "C1 0.00 0.00 2.67; H2 1.01 0.12 2.12; H3 0.29 -0.64 3.52; H4 -0.28 1.01 3.00; C5 -1.11 -0.67 1.88; H6 -2.11 -0.23 2.17; O7 -1.18 -2.07 2.16; H8 -0.12 -2.50 1.60; W(s) 0.42 -0.01 0.11; W(s) -2.33 0.02 0.01; W(s) -1.40 -2.65 0.06"}}, "run_times": ["a search for a fragment's poses with the learned potential PET-MAD (72 atoms): 391 s on 16 vCPUs (Intel Xeon).", "a search for a step's saddles with the learned potential PET-MAD (72 atoms): 1,217 s on 16 vCPUs (Intel Xeon).", "rev-vdW-DF2 search for a saddle and its ends in our DFT code, with the learned potential PET-MAD choosing the steps, 2 runs (72 atoms): 1,557 to 2,245 s each on 16 vCPUs (AMD EPYC, Intel Xeon).", "rev-vdW-DF2 relaxation of a slab in our DFT code (64 atoms): 78 s on 16 vCPUs (Intel Xeon).", "rev-vdW-DF2 single point on a slab in our DFT code, with a search for lower electronic states, 3 runs (64 to 72 atoms): 122 to 322 s each on 16 vCPUs (AMD EPYC, Intel Xeon).", "r²SCAN+rVV10 single point on a slab in our DFT code, with a search for lower electronic states, 2 runs (64 to 72 atoms): 151 to 159 s each on 16 vCPUs (AMD EPYC).", "optB88-vdW single point on a slab in our DFT code, with a search for lower electronic states, 2 runs (64 to 72 atoms): 45 to 62 s each on 16 vCPUs (AMD EPYC).", "RPBE single point on a slab in our DFT code, with a search for lower electronic states, 2 runs (64 to 72 atoms): 29 to 62 s each on 16 vCPUs (AMD EPYC).", "searches for saddles and their ends with a learned potential, and not DFT (72 atoms): 22 s on one shared H100.", "rev-vdW-DF2 force constants of an adsorbate by finite differences in our DFT code, 2 runs (72 atoms): 673 to 768 s each on 16 vCPUs (AMD EPYC)."]}